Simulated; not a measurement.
{"material": "amorphous Be₀.₆Ta₀.₄O₁.₆ on GaN", "family": "amorphous insulators on GaN and silicon carbide", "design": {"channel": "GaN", "host": "Be", "guest": "Ta", "share": 0.4, "nitrogen": 0}, "what": "one periodic stack of amorphous Be₀.₆Ta₀.₄O₁.₆ and GaN(0001), with two interfaces", "formula": "Be27Ga120Ta18H18N120O81", "method": "Quenched from the melt with the learned potential PET-MAD, and partly relaxed in r²SCAN with the channel's inner planes held. The barriers use this stack's line-up, HSE06 edges for the channel, and dielectric-dependent PBE0 edges for the vibrating glass. The channel is two mirrored halves, whose backs are capped with hydrogen and face each other across a gap.", "check_against_measurements": {"summary": "Barriers for holes were compared with 18 photoemission values from three groups, mostly of simple oxides on GaN. A change of insulator within one group's values was 0.63 eV off, against 1.03 eV for predicting no change, but among the metal oxides alone it was hardly better than predicting no change. Barriers for electrons failed the same check (1.6 eV off, no better than no change), and oxynitrides, the interface's own dipole and the other properties are unchecked.", "properties": {"barrier for holes": {"bar": "missed, with an error in a change of 0.63 eV, where 0.5 was allowed and predicting no change gives 1.03", "least_change_taken_as_resolved": "0.65 eV"}}, "failed": {"barrier for electrons": "an error in a change of 1.63 eV, against a bar of 0.50 and 1.60 for predicting no change"}}, "known_limit": "Against 12 measured cases on GaN and SiC, ten of this method's conduction edges were within about 0.8 eV, as often high as low. MgO's was about 3 eV too low, and that of an oxide of Al and Ti 1.5 eV too high. So a change in the barrier for electrons between insulators was no better than predicting none.", "caveats": ["By our own rule, a cell is partly crystallised if its cations' strongest Bragg peak is over half a perfect crystal's. Glassy ones have 0.15 to 0.4 of it, and some lie between.", "The hybrid's gaps of these glasses can miss those of real films by about 2 eV either way. Silica's is 9.9 eV against a measured 8.9 (Afanas'ev and Stesmans, 2000), and MgO's barriers on GaN are 2.3 eV for holes and 0.1 for electrons, against a measured 1.2 and 2.8 (Supardan and colleagues, 2019)."], "quench_ps": 14.4, "partly_crystallised": false, "strongest_bragg_peak_of_the_cations": 0.167, "barriers_ev": {"electrons": 1.655, "holes": 1.413}, "r2scan_gap_at_one_k_point_ev": 2.394, "largest_force_left_ev_angstrom": 0.037, "structure_from_learned_potential": {"lattice_angstrom": [[9.567, 5.524, 0.0], [-9.567, 5.524, 0.0], [0.0, 0.0, 44.641]], "sites_fractional": [["Ga", 0.9981, 0.4962, 0.6278], ["Ga", 0.1654, 0.8332, 0.625], ["Ga", 0.9967, 0.9995, 0.6262], ["Ga", 0.1616, 0.3336, 0.6306], ["Ga", 0.3308, 0.6666, 0.6272], ["Ga", 0.3333, 0.1659, 0.6325], ["Ga", 0.493, 0.4969, 0.6289], ["Ga", 0.6678, 0.8407, 0.6287], ["Ga", 0.4958, 0.9971, 0.6285], ["Ga", 0.6657, 0.3377, 0.629], ["Ga", 0.8343, 0.6648, 0.6263], ["Ga", 0.8384, 0.1675, 0.6249], ["N", 0.1624, 0.664, 0.6133], ["N", 0.3337, 0.0037, 0.6139], ["N", 0.168, 0.1684, 0.6163], ["N", 0.3292, 0.4993, 0.6141], ["N", 0.499, 0.8325, 0.6133], ["N", 0.4971, 0.3315, 0.6146], ["N", 0.6645, 0.6675, 0.6164], ["N", 0.8322, 0.9978, 0.6114], ["N", 0.6661, 0.1676, 0.6162], ["N", 0.832, 0.4972, 0.613], ["N", 0.9988, 0.8336, 0.6124], ["N", 0.0029, 0.336, 0.6122], ["Ga", 0.1659, 0.6656, 0.5699], ["Ga", 0.3341, 0.002, 0.5704], ["Ga", 0.1681, 0.1679, 0.5715], ["Ga", 0.3324, 0.4995, 0.5706], ["Ga", 0.5001, 0.8333, 0.5702], ["Ga", 0.4992, 0.3325, 0.571], ["Ga", 0.6658, 0.6668, 0.5711], ["Ga", 0.833, 0.9991, 0.569], ["Ga", 0.6662, 0.167, 0.571], ["Ga", 0.8332, 0.499, 0.5699], ["Ga", 0.9998, 0.8334, 0.5694], ["Ga", 0.0016, 0.3344, 0.5696], ["N", 0.0, 0.5, 0.556], ["N", 0.1667, 0.8333, 0.556], ["N", 0.0, 0.0, 0.556], ["N", 0.1667, 0.3333, 0.556], ["N", 0.3333, 0.6667, 0.556], ["N", 0.3333, 0.1667, 0.556], ["N", 0.5, 0.5, 0.556], ["N", 0.6667, 0.8333, 0.556], ["N", 0.5, 0.0, 0.556], ["N", 0.6667, 0.3333, 0.556], ["N", 0.8333, 0.6667, 0.556], ["N", 0.8333, 0.1667, 0.556], ["Ga", 0.0, 0.5, 0.5122], ["Ga", 0.1667, 0.8333, 0.5122], ["Ga", 0.0, 0.0, 0.5122], ["Ga", 0.1667, 0.3333, 0.5122], ["Ga", 0.3333, 0.6667, 0.5122], ["Ga", 0.3333, 0.1667, 0.5122], ["Ga", 0.5, 0.5, 0.5122], ["Ga", 0.6667, 0.8333, 0.5122], ["Ga", 0.5, 0.0, 0.5122], ["Ga", 0.6667, 0.3333, 0.5122], ["Ga", 0.8333, 0.6667, 0.5122], ["Ga", 0.8333, 0.1667, 0.5122], ["N", 0.1667, 0.6667, 0.4978], ["N", 0.3333, 1.0, 0.4978], ["N", 0.1667, 0.1667, 0.4978], ["N", 0.3333, 0.5, 0.4978], ["N", 0.5, 0.8333, 0.4978], ["N", 0.5, 0.3333, 0.4978], ["N", 0.6667, 0.6667, 0.4978], ["N", 0.8333, 1.0, 0.4978], ["N", 0.6667, 0.1667, 0.4978], ["N", 0.8333, 0.5, 0.4978], ["N", 0.0, 0.8333, 0.4978], ["N", 1.0, 0.3333, 0.4978], ["Ga", 0.1667, 0.6667, 0.454], ["Ga", 0.3333, 1.0, 0.454], ["Ga", 0.1667, 0.1667, 0.454], ["Ga", 0.3333, 0.5, 0.454], ["Ga", 0.5, 0.8333, 0.454], ["Ga", 0.5, 0.3333, 0.454], ["Ga", 0.6667, 0.6667, 0.454], ["Ga", 0.8333, 1.0, 0.454], ["Ga", 0.6667, 0.1667, 0.454], ["Ga", 0.8333, 0.5, 0.454], ["Ga", 0.0, 0.8333, 0.454], ["Ga", 1.0, 0.3333, 0.454], ["N", 0.0, 0.5, 0.4396], ["N", 0.1667, 0.8333, 0.4396], ["N", 0.0, 0.0, 0.4396], ["N", 0.1667, 0.3333, 0.4396], ["N", 0.3333, 0.6667, 0.4396], ["N", 0.3333, 0.1667, 0.4396], ["N", 0.5, 0.5, 0.4396], ["N", 0.6667, 0.8333, 0.4396], ["N", 0.5, 0.0, 0.4396], ["N", 0.6667, 0.3333, 0.4396], ["N", 0.8333, 0.6667, 0.4396], ["N", 0.8333, 0.1667, 0.4396], ["Ga", 0.0, 0.5, 0.3958], ["Ga", 0.1667, 0.8333, 0.3958], ["Ga", 0.0, 0.0, 0.3958], ["Ga", 0.1667, 0.3333, 0.3958], ["Ga", 0.3333, 0.6667, 0.3958], ["Ga", 0.3333, 0.1667, 0.3958], ["Ga", 0.5, 0.5, 0.3958], ["Ga", 0.6667, 0.8333, 0.3958], ["Ga", 0.5, 0.0, 0.3958], ["Ga", 0.6667, 0.3333, 0.3958], ["Ga", 0.8333, 0.6667, 0.3958], ["Ga", 0.8333, 0.1667, 0.3958], ["N", 0.1667, 0.6667, 0.3815], ["N", 0.3333, 1.0, 0.3815], ["N", 0.1667, 0.1667, 0.3815], ["N", 0.3333, 0.5, 0.3815], ["N", 0.5, 0.8333, 0.3815], ["N", 0.5, 0.3333, 0.3815], ["N", 0.6667, 0.6667, 0.3815], ["N", 0.8333, 1.0, 0.3815], ["N", 0.6667, 0.1667, 0.3815], ["N", 0.8333, 0.5, 0.3815], ["N", 0.0, 0.8333, 0.3815], ["N", 1.0, 0.3333, 0.3815], ["H", 0.3333, 1.0, 0.3586], ["H", 0.1667, 0.1667, 0.3586], ["H", 0.3333, 0.5, 0.3586], ["H", 0.5, 0.8333, 0.3586], ["H", 0.6667, 0.6667, 0.3586], ["H", 0.6667, 0.1667, 0.3586], ["H", 0.8333, 0.5, 0.3586], ["H", 0.0, 0.8333, 0.3586], ["H", 1.0, 0.3333, 0.3586], ["Ga", 0.9962, 0.5049, 0.9994], ["Ga", 0.173, 0.8364, 0.0005], ["Ga", 0.0034, 0.9958, 0.9993], ["Ga", 0.1667, 0.3291, 0.0013], ["Ga", 0.3329, 0.6643, 0.9972], ["Ga", 0.3356, 0.1655, 0.002], ["Ga", 0.5012, 0.4984, 0.0004], ["Ga", 0.6629, 0.83, 0.9984], ["Ga", 0.505, 0.0023, 0.0035], ["Ga", 0.666, 0.3338, 0.0007], ["Ga", 0.8314, 0.6675, 0.0013], ["Ga", 0.835, 0.173, 0.9995], ["N", 0.1686, 0.6658, 0.0131], ["N", 0.3366, 0.0015, 0.0161], ["N", 0.1662, 0.1618, 0.0155], ["N", 0.3331, 0.4991, 0.0135], ["N", 0.4971, 0.8297, 0.0142], ["N", 0.4989, 0.3331, 0.0153], ["N", 0.6646, 0.6666, 0.0149], ["N", 0.834, 0.0006, 0.0113], ["N", 0.6709, 0.1711, 0.0157], ["N", 0.8307, 0.5003, 0.0153], ["N", 0.0038, 0.832, 0.0148], ["N", 0.0036, 0.3391, 0.0138], ["Ga", 0.1674, 0.6663, 0.0574], ["Ga", 0.3334, 0.0002, 0.059], ["Ga", 0.1665, 0.1656, 0.0586], ["Ga", 0.3335, 0.5004, 0.0576], ["Ga", 0.4993, 0.8317, 0.0579], ["Ga", 0.5, 0.3336, 0.0586], ["Ga", 0.6664, 0.6667, 0.0582], ["Ga", 0.8334, 0.9999, 0.0569], ["Ga", 0.6678, 0.168, 0.0588], ["Ga", 0.8331, 0.5001, 0.0584], ["Ga", 0.0009, 0.8334, 0.0582], ["Ga", 0.0006, 0.3345, 0.0577], ["N", 0.0, 0.5, 0.0725], ["N", 0.1667, 0.8333, 0.0725], ["N", 0.0, 0.0, 0.0725], ["N", 0.1667, 0.3333, 0.0725], ["N", 0.3333, 0.6667, 0.0725], ["N", 0.3333, 0.1667, 0.0725], ["N", 0.5, 0.5, 0.0725], ["N", 0.6667, 0.8333, 0.0725], ["N", 0.5, 0.0, 0.0725], ["N", 0.6667, 0.3333, 0.0725], ["N", 0.8333, 0.6667, 0.0725], ["N", 0.8333, 0.1667, 0.0725], ["Ga", 0.0, 0.5, 0.1164], ["Ga", 0.1667, 0.8333, 0.1164], ["Ga", 0.0, 0.0, 0.1164], ["Ga", 0.1667, 0.3333, 0.1164], ["Ga", 0.3333, 0.6667, 0.1164], ["Ga", 0.3333, 0.1667, 0.1164], ["Ga", 0.5, 0.5, 0.1164], ["Ga", 0.6667, 0.8333, 0.1164], ["Ga", 0.5, 0.0, 0.1164], ["Ga", 0.6667, 0.3333, 0.1164], ["Ga", 0.8333, 0.6667, 0.1164], ["Ga", 0.8333, 0.1667, 0.1164], ["N", 0.1667, 0.6667, 0.1307], ["N", 0.3333, 1.0, 0.1307], ["N", 0.1667, 0.1667, 0.1307], ["N", 0.3333, 0.5, 0.1307], ["N", 0.5, 0.8333, 0.1307], ["N", 0.5, 0.3333, 0.1307], ["N", 0.6667, 0.6667, 0.1307], ["N", 0.8333, 1.0, 0.1307], ["N", 0.6667, 0.1667, 0.1307], ["N", 0.8333, 0.5, 0.1307], ["N", 0.0, 0.8333, 0.1307], ["N", 1.0, 0.3333, 0.1307], ["Ga", 0.1667, 0.6667, 0.1745], ["Ga", 0.3333, 1.0, 0.1745], ["Ga", 0.1667, 0.1667, 0.1745], ["Ga", 0.3333, 0.5, 0.1745], ["Ga", 0.5, 0.8333, 0.1745], ["Ga", 0.5, 0.3333, 0.1745], ["Ga", 0.6667, 0.6667, 0.1745], ["Ga", 0.8333, 1.0, 0.1745], ["Ga", 0.6667, 0.1667, 0.1745], ["Ga", 0.8333, 0.5, 0.1745], ["Ga", 0.0, 0.8333, 0.1745], ["Ga", 1.0, 0.3333, 0.1745], ["N", 0.0, 0.5, 0.1889], ["N", 0.1667, 0.8333, 0.1889], ["N", 0.0, 0.0, 0.1889], ["N", 0.1667, 0.3333, 0.1889], ["N", 0.3333, 0.6667, 0.1889], ["N", 0.3333, 0.1667, 0.1889], ["N", 0.5, 0.5, 0.1889], ["N", 0.6667, 0.8333, 0.1889], ["N", 0.5, 0.0, 0.1889], ["N", 0.6667, 0.3333, 0.1889], ["N", 0.8333, 0.6667, 0.1889], ["N", 0.8333, 0.1667, 0.1889], ["Ga", 0.0, 0.5, 0.2327], ["Ga", 0.1667, 0.8333, 0.2327], ["Ga", 0.0, 0.0, 0.2327], ["Ga", 0.1667, 0.3333, 0.2327], ["Ga", 0.3333, 0.6667, 0.2327], ["Ga", 0.3333, 0.1667, 0.2327], ["Ga", 0.5, 0.5, 0.2327], ["Ga", 0.6667, 0.8333, 0.2327], ["Ga", 0.5, 0.0, 0.2327], ["Ga", 0.6667, 0.3333, 0.2327], ["Ga", 0.8333, 0.6667, 0.2327], ["Ga", 0.8333, 0.1667, 0.2327], ["N", 0.1667, 0.6667, 0.2471], ["N", 0.3333, 1.0, 0.2471], ["N", 0.1667, 0.1667, 0.2471], ["N", 0.3333, 0.5, 0.2471], ["N", 0.5, 0.8333, 0.2471], ["N", 0.5, 0.3333, 0.2471], ["N", 0.6667, 0.6667, 0.2471], ["N", 0.8333, 1.0, 0.2471], ["N", 0.6667, 0.1667, 0.2471], ["N", 0.8333, 0.5, 0.2471], ["N", 0.0, 0.8333, 0.2471], ["N", 1.0, 0.3333, 0.2471], ["H", 0.3333, 1.0, 0.2699], ["H", 0.1667, 0.1667, 0.2699], ["H", 0.3333, 0.5, 0.2699], ["H", 0.5, 0.8333, 0.2699], ["H", 0.6667, 0.6667, 0.2699], ["H", 0.6667, 0.1667, 0.2699], ["H", 0.8333, 0.5, 0.2699], ["H", 0.0, 0.8333, 0.2699], ["H", 1.0, 0.3333, 0.2699], ["Ta", 0.1717, 0.7013, 0.8014], ["O", 0.8835, 0.6589, 0.6659], ["Ta", 0.1746, 0.1513, 0.9366], ["O", 0.5018, 0.1789, 0.9139], ["O", 0.0946, 0.3527, 0.7289], ["O", 0.1632, 0.6443, 0.7618], ["Ta", 0.3327, 0.1414, 0.7225], ["Ta", 0.3715, 0.0101, 0.8344], ["O", 0.0969, 0.1771, 0.8005], ["O", 0.5258, 0.0288, 0.9629], ["O", 0.4937, 0.4952, 0.9581], ["O", 0.2658, 0.1841, 0.7552], ["O", 0.8235, 0.8836, 0.9197], ["O", 0.8454, 0.4506, 0.9075], ["O", 0.4352, 0.195, 0.8545], ["Be", 0.7021, 0.9516, 0.7835], ["O", 0.9138, 0.8983, 0.8138], ["O", 0.3695, 0.8283, 0.8114], ["Ta", 0.7449, 0.7176, 0.7455], ["O", 0.5074, 0.0316, 0.8665], ["O", 0.3302, 0.305, 0.9129], ["Be", 0.8482, 0.0162, 0.6797], ["O", 0.7346, 0.5409, 0.7221], ["O", 0.3179, 0.6889, 0.6674], ["O", 0.9658, 0.5281, 0.9589], ["O", 0.8692, 0.2207, 0.8991], ["O", 0.2954, 0.4283, 0.7704], ["Be", 0.7696, 0.4986, 0.8867], ["Ta", 0.4714, 0.5053, 0.7955], ["Ta", 0.3813, 0.989, 0.9374], ["O", 0.6984, 0.7211, 0.8539], ["Be", 0.3274, 0.6645, 0.7008], ["O", 0.4995, 0.0993, 0.8014], ["O", 0.8415, 0.2283, 0.9604], ["Ta", 0.2616, 0.6201, 0.9141], ["Be", 0.5826, 0.9348, 0.6842], ["O", 0.6654, 0.385, 0.6701], ["O", 0.1761, 0.8432, 0.6665], ["Be", 0.1506, 0.7009, 0.7314], ["O", 0.4509, 0.4599, 0.669], ["O", 0.6446, 0.3556, 0.9606], ["O", 0.3656, 0.1859, 0.6739], ["Be", 0.6617, 0.8303, 0.9254], ["Ta", 0.0164, 0.8386, 0.6901], ["O", 0.3453, 0.16, 0.9592], ["O", 0.9644, 0.4487, 0.6685], ["O", 0.4807, 0.334, 0.7166], ["O", 0.4796, 0.7865, 0.8614], ["O", 0.8524, 0.8071, 0.7118], ["O", 0.4439, 0.6271, 0.8206], ["O", 0.0167, 0.6718, 0.7129], ["Be", 0.8777, 0.4748, 0.8315], ["O", 0.8757, 0.0267, 0.8535], ["O", 0.6336, 0.4744, 0.9031], ["O", 0.1657, 0.3609, 0.6722], ["O", 0.4208, 0.0482, 0.7355], ["Ta", 0.9718, 0.2919, 0.6979], ["O", 0.2078, 0.2348, 0.8582], ["Be", 0.4938, 0.3477, 0.6815], ["O", 0.6552, 0.9477, 0.9029], ["Ta", 0.5098, 0.633, 0.8689], ["Ta", 0.9176, 0.3612, 0.9299], ["O", 0.1508, 0.9795, 0.7134], ["O", 0.2304, 0.8477, 0.8548], ["Ta", 0.8527, 0.0435, 0.8945], ["O", 0.6186, 0.7863, 0.9591], ["O", 0.102, 0.8156, 0.796], ["Be", 0.7767, 0.8762, 0.8318], ["O", 0.6903, 0.9075, 0.6679], ["Ta", 0.1137, 0.8384, 0.8887], ["O", 0.2324, 0.8601, 0.9609], ["O", 0.3445, 0.6385, 0.9549], ["O", 0.5652, 0.5519, 0.7554], ["O", 0.225, 0.0004, 0.9117], ["O", 0.9058, 0.164, 0.662], ["O", 0.3753, 0.3192, 0.808], ["O", 0.9647, 0.958, 0.667], ["O", 0.8465, 0.3497, 0.7155], ["O", 0.4668, 0.957, 0.669], ["O", 0.2256, 0.045, 0.8226], ["Be", 0.7282, 0.6037, 0.8391], ["O", 0.1121, 0.444, 0.9269], ["Be", 0.496, 0.6387, 0.9476], ["Ta", 0.5212, 0.3587, 0.9326], ["O", 0.8701, 0.7213, 0.7709], ["Be", 0.3098, 0.8292, 0.6773], ["Be", 0.4926, 0.7972, 0.8244], ["O", 0.6553, 0.8888, 0.8141], ["Be", 0.7276, 0.0131, 0.7349], ["O", 0.3012, 0.7856, 0.7145], ["Be", 0.296, 0.3621, 0.8816], ["Be", 0.5037, 0.1592, 0.8802], ["Be", 0.3201, 0.4544, 0.6848], ["Be", 0.909, 0.8287, 0.9392], ["O", 0.5812, 0.9421, 0.7183], ["O", 0.8601, 0.0944, 0.7124], ["O", 0.5297, 0.6738, 0.9112], ["O", 0.6347, 0.3346, 0.7609], ["Be", 0.2383, 0.2649, 0.782], ["O", 0.3899, 0.8533, 0.9122], ["O", 0.4459, 0.4409, 0.8608], ["Ta", 0.6696, 0.2221, 0.7844], ["O", 0.1572, 0.2708, 0.962], ["O", 0.0452, 0.1268, 0.9073], ["O", 0.0306, 0.9113, 0.866], ["Ta", 0.8388, 0.4972, 0.6948], ["Be", 0.3715, 0.2899, 0.8436], ["Be", 0.5138, 0.9104, 0.8851], ["O", 0.1392, 0.6666, 0.8976], ["O", 0.9662, 0.7415, 0.9171], ["Be", 0.4401, 0.9277, 0.7255], ["O", 0.7203, 0.8714, 0.756], ["O", 0.0363, 0.5567, 0.8237], ["Be", 0.9169, 0.6264, 0.9431], ["O", 0.7219, 0.0908, 0.7675], ["O", 0.8098, 0.539, 0.8535], ["O", 0.336, 0.5441, 0.7134], ["O", 0.0325, 0.9777, 0.9579], ["O", 0.2955, 0.516, 0.8848], ["Be", 0.245, 0.4503, 0.7403], ["Ta", 0.0767, 0.0754, 0.8341], ["Be", 0.5965, 0.4254, 0.7398], ["O", 0.8416, 0.6909, 0.961], ["O", 0.6463, 0.5497, 0.8104], ["O", 0.7869, 0.3355, 0.8137], ["Be", 0.9661, 0.8208, 0.795]]}, "structure_after_r2scan": {"lattice_angstrom": [[9.567, 5.524, 0.0], [-9.567, 5.524, 0.0], [0.0, 0.0, 44.641]], "sites_fractional": [["Ga", 0.9983, 0.4958, 0.628], ["Ga", 0.1657, 0.8329, 0.6253], ["Ga", 0.9969, 0.999, 0.6265], ["Ga", 0.1619, 0.3329, 0.6308], ["Ga", 0.3311, 0.6663, 0.6274], ["Ga", 0.334, 0.166, 0.6325], ["Ga", 0.4935, 0.4972, 0.6291], ["Ga", 0.6681, 0.8406, 0.6289], ["Ga", 0.4957, 0.9967, 0.6288], ["Ga", 0.6658, 0.3377, 0.6291], ["Ga", 0.8347, 0.6648, 0.6266], ["Ga", 0.8385, 0.1674, 0.625], ["N", 0.1627, 0.6638, 0.6135], ["N", 0.3339, 0.0033, 0.6141], ["N", 0.1681, 0.1679, 0.6164], ["N", 0.3294, 0.499, 0.6143], ["N", 0.4994, 0.8326, 0.6135], ["N", 0.4977, 0.3319, 0.6147], ["N", 0.6651, 0.6675, 0.6165], ["N", 0.8327, 0.998, 0.6116], ["N", 0.666, 0.1674, 0.6163], ["N", 0.8326, 0.4974, 0.6132], ["N", 0.9992, 0.8333, 0.6126], ["N", 0.0032, 0.3358, 0.6124], ["Ga", 0.1659, 0.6656, 0.57], ["Ga", 0.3341, 0.0019, 0.5706], ["Ga", 0.1681, 0.1679, 0.5716], ["Ga", 0.3323, 0.4995, 0.5708], ["Ga", 0.5002, 0.8333, 0.5703], ["Ga", 0.4992, 0.3326, 0.571], ["Ga", 0.6659, 0.6669, 0.5712], ["Ga", 0.8331, 0.9991, 0.5691], ["Ga", 0.666, 0.167, 0.571], ["Ga", 0.8334, 0.4991, 0.57], ["Ga", 0.9999, 0.8335, 0.5695], ["Ga", 0.0018, 0.3345, 0.5697], ["N", 0.0, 0.5, 0.556], ["N", 0.1667, 0.8333, 0.556], ["N", 0.0, 0.0, 0.556], ["N", 0.1667, 0.3333, 0.556], ["N", 0.3333, 0.6667, 0.556], ["N", 0.3333, 0.1667, 0.556], ["N", 0.5, 0.5, 0.556], ["N", 0.6667, 0.8333, 0.556], ["N", 0.5, 0.0, 0.556], ["N", 0.6667, 0.3333, 0.556], ["N", 0.8333, 0.6667, 0.556], ["N", 0.8333, 0.1667, 0.556], ["Ga", 0.0, 0.5, 0.5122], ["Ga", 0.1667, 0.8333, 0.5122], ["Ga", 0.0, 0.0, 0.5122], ["Ga", 0.1667, 0.3333, 0.5122], ["Ga", 0.3333, 0.6667, 0.5122], ["Ga", 0.3333, 0.1667, 0.5122], ["Ga", 0.5, 0.5, 0.5122], ["Ga", 0.6667, 0.8333, 0.5122], ["Ga", 0.5, 0.0, 0.5122], ["Ga", 0.6667, 0.3333, 0.5122], ["Ga", 0.8333, 0.6667, 0.5122], ["Ga", 0.8333, 0.1667, 0.5122], ["N", 0.1667, 0.6667, 0.4978], ["N", 0.3333, 1.0, 0.4978], ["N", 0.1667, 0.1667, 0.4978], ["N", 0.3333, 0.5, 0.4978], ["N", 0.5, 0.8333, 0.4978], ["N", 0.5, 0.3333, 0.4978], ["N", 0.6667, 0.6667, 0.4978], ["N", 0.8333, 1.0, 0.4978], ["N", 0.6667, 0.1667, 0.4978], ["N", 0.8333, 0.5, 0.4978], ["N", 0.0, 0.8333, 0.4978], ["N", 1.0, 0.3333, 0.4978], ["Ga", 0.1667, 0.6667, 0.454], ["Ga", 0.3333, 1.0, 0.454], ["Ga", 0.1667, 0.1667, 0.454], ["Ga", 0.3333, 0.5, 0.454], ["Ga", 0.5, 0.8333, 0.454], ["Ga", 0.5, 0.3333, 0.454], ["Ga", 0.6667, 0.6667, 0.454], ["Ga", 0.8333, 1.0, 0.454], ["Ga", 0.6667, 0.1667, 0.454], ["Ga", 0.8333, 0.5, 0.454], ["Ga", 0.0, 0.8333, 0.454], ["Ga", 1.0, 0.3333, 0.454], ["N", 0.0, 0.5, 0.4396], ["N", 0.1667, 0.8333, 0.4396], ["N", 0.0, 0.0, 0.4396], ["N", 0.1667, 0.3333, 0.4396], ["N", 0.3333, 0.6667, 0.4396], ["N", 0.3333, 0.1667, 0.4396], ["N", 0.5, 0.5, 0.4396], ["N", 0.6667, 0.8333, 0.4396], ["N", 0.5, 0.0, 0.4396], ["N", 0.6667, 0.3333, 0.4396], ["N", 0.8333, 0.6667, 0.4396], ["N", 0.8333, 0.1667, 0.4396], ["Ga", 0.0, 0.5, 0.3958], ["Ga", 0.1667, 0.8333, 0.3958], ["Ga", 0.0, 0.0, 0.3958], ["Ga", 0.1667, 0.3333, 0.3958], ["Ga", 0.3333, 0.6667, 0.3958], ["Ga", 0.3333, 0.1667, 0.3958], ["Ga", 0.5, 0.5, 0.3958], ["Ga", 0.6667, 0.8333, 0.3958], ["Ga", 0.5, 0.0, 0.3958], ["Ga", 0.6667, 0.3333, 0.3958], ["Ga", 0.8333, 0.6667, 0.3958], ["Ga", 0.8333, 0.1667, 0.3958], ["N", 0.1667, 0.6667, 0.3815], ["N", 0.3333, 1.0, 0.3815], ["N", 0.1667, 0.1667, 0.3815], ["N", 0.3333, 0.5, 0.3815], ["N", 0.5, 0.8333, 0.3815], ["N", 0.5, 0.3333, 0.3815], ["N", 0.6667, 0.6667, 0.3815], ["N", 0.8333, 1.0, 0.3815], ["N", 0.6667, 0.1667, 0.3815], ["N", 0.8333, 0.5, 0.3815], ["N", 0.0, 0.8333, 0.3815], ["N", 1.0, 0.3333, 0.3815], ["H", 0.3333, 1.0, 0.3586], ["H", 0.1667, 0.1667, 0.3586], ["H", 0.3333, 0.5, 0.3586], ["H", 0.5, 0.8333, 0.3586], ["H", 0.6667, 0.6667, 0.3586], ["H", 0.6667, 0.1667, 0.3586], ["H", 0.8333, 0.5, 0.3586], ["H", 0.0, 0.8333, 0.3586], ["H", 1.0, 0.3333, 0.3586], ["Ga", 0.9972, 0.505, 0.0], ["Ga", 0.1727, 0.8365, 0.0005], ["Ga", 0.0029, 0.9955, 0.9993], ["Ga", 0.1668, 0.3291, 0.0016], ["Ga", 0.3324, 0.6646, 0.9976], ["Ga", 0.3353, 0.1657, 0.0019], ["Ga", 0.5011, 0.4992, 0.0004], ["Ga", 0.6626, 0.8297, 0.9984], ["Ga", 0.505, 0.0028, 0.0034], ["Ga", 0.6655, 0.3345, 0.0007], ["Ga", 0.8319, 0.6664, 1.0], ["Ga", 0.8358, 0.1738, 0.9998], ["N", 0.1694, 0.6671, 0.0134], ["N", 0.3369, 0.0021, 0.0161], ["N", 0.166, 0.1613, 0.0156], ["N", 0.3332, 0.4996, 0.0137], ["N", 0.4973, 0.8303, 0.0141], ["N", 0.4986, 0.3336, 0.0153], ["N", 0.6659, 0.6668, 0.0146], ["N", 0.8339, 0.0007, 0.0114], ["N", 0.6713, 0.1717, 0.0156], ["N", 0.8305, 0.5003, 0.0152], ["N", 0.003, 0.8313, 0.0145], ["N", 0.0043, 0.3392, 0.0142], ["Ga", 0.1676, 0.6667, 0.0576], ["Ga", 0.3334, 0.0003, 0.059], ["Ga", 0.1664, 0.1654, 0.0587], ["Ga", 0.3336, 0.5005, 0.0577], ["Ga", 0.4993, 0.8319, 0.0579], ["Ga", 0.4999, 0.3337, 0.0586], ["Ga", 0.6668, 0.6667, 0.0579], ["Ga", 0.8333, 0.9998, 0.057], ["Ga", 0.6677, 0.1682, 0.0587], ["Ga", 0.8329, 0.5003, 0.0583], ["Ga", 0.0005, 0.8329, 0.058], ["Ga", 0.0006, 0.3346, 0.058], ["N", 0.0, 0.5, 0.0725], ["N", 0.1667, 0.8333, 0.0725], ["N", 0.0, 0.0, 0.0725], ["N", 0.1667, 0.3333, 0.0725], ["N", 0.3333, 0.6667, 0.0725], ["N", 0.3333, 0.1667, 0.0725], ["N", 0.5, 0.5, 0.0725], ["N", 0.6667, 0.8333, 0.0725], ["N", 0.5, 0.0, 0.0725], ["N", 0.6667, 0.3333, 0.0725], ["N", 0.8333, 0.6667, 0.0725], ["N", 0.8333, 0.1667, 0.0725], ["Ga", 0.0, 0.5, 0.1164], ["Ga", 0.1667, 0.8333, 0.1164], ["Ga", 0.0, 0.0, 0.1164], ["Ga", 0.1667, 0.3333, 0.1164], ["Ga", 0.3333, 0.6667, 0.1164], ["Ga", 0.3333, 0.1667, 0.1164], ["Ga", 0.5, 0.5, 0.1164], ["Ga", 0.6667, 0.8333, 0.1164], ["Ga", 0.5, 0.0, 0.1164], ["Ga", 0.6667, 0.3333, 0.1164], ["Ga", 0.8333, 0.6667, 0.1164], ["Ga", 0.8333, 0.1667, 0.1164], ["N", 0.1667, 0.6667, 0.1307], ["N", 0.3333, 1.0, 0.1307], ["N", 0.1667, 0.1667, 0.1307], ["N", 0.3333, 0.5, 0.1307], ["N", 0.5, 0.8333, 0.1307], ["N", 0.5, 0.3333, 0.1307], ["N", 0.6667, 0.6667, 0.1307], ["N", 0.8333, 1.0, 0.1307], ["N", 0.6667, 0.1667, 0.1307], ["N", 0.8333, 0.5, 0.1307], ["N", 0.0, 0.8333, 0.1307], ["N", 1.0, 0.3333, 0.1307], ["Ga", 0.1667, 0.6667, 0.1745], ["Ga", 0.3333, 1.0, 0.1745], ["Ga", 0.1667, 0.1667, 0.1745], ["Ga", 0.3333, 0.5, 0.1745], ["Ga", 0.5, 0.8333, 0.1745], ["Ga", 0.5, 0.3333, 0.1745], ["Ga", 0.6667, 0.6667, 0.1745], ["Ga", 0.8333, 1.0, 0.1745], ["Ga", 0.6667, 0.1667, 0.1745], ["Ga", 0.8333, 0.5, 0.1745], ["Ga", 0.0, 0.8333, 0.1745], ["Ga", 1.0, 0.3333, 0.1745], ["N", 0.0, 0.5, 0.1889], ["N", 0.1667, 0.8333, 0.1889], ["N", 0.0, 0.0, 0.1889], ["N", 0.1667, 0.3333, 0.1889], ["N", 0.3333, 0.6667, 0.1889], ["N", 0.3333, 0.1667, 0.1889], ["N", 0.5, 0.5, 0.1889], ["N", 0.6667, 0.8333, 0.1889], ["N", 0.5, 0.0, 0.1889], ["N", 0.6667, 0.3333, 0.1889], ["N", 0.8333, 0.6667, 0.1889], ["N", 0.8333, 0.1667, 0.1889], ["Ga", 0.0, 0.5, 0.2327], ["Ga", 0.1667, 0.8333, 0.2327], ["Ga", 0.0, 0.0, 0.2327], ["Ga", 0.1667, 0.3333, 0.2327], ["Ga", 0.3333, 0.6667, 0.2327], ["Ga", 0.3333, 0.1667, 0.2327], ["Ga", 0.5, 0.5, 0.2327], ["Ga", 0.6667, 0.8333, 0.2327], ["Ga", 0.5, 0.0, 0.2327], ["Ga", 0.6667, 0.3333, 0.2327], ["Ga", 0.8333, 0.6667, 0.2327], ["Ga", 0.8333, 0.1667, 0.2327], ["N", 0.1667, 0.6667, 0.2471], ["N", 0.3333, 1.0, 0.2471], ["N", 0.1667, 0.1667, 0.2471], ["N", 0.3333, 0.5, 0.2471], ["N", 0.5, 0.8333, 0.2471], ["N", 0.5, 0.3333, 0.2471], ["N", 0.6667, 0.6667, 0.2471], ["N", 0.8333, 1.0, 0.2471], ["N", 0.6667, 0.1667, 0.2471], ["N", 0.8333, 0.5, 0.2471], ["N", 0.0, 0.8333, 0.2471], ["N", 1.0, 0.3333, 0.2471], ["H", 0.3333, 1.0, 0.2699], ["H", 0.1667, 0.1667, 0.2699], ["H", 0.3333, 0.5, 0.2699], ["H", 0.5, 0.8333, 0.2699], ["H", 0.6667, 0.6667, 0.2699], ["H", 0.6667, 0.1667, 0.2699], ["H", 0.8333, 0.5, 0.2699], ["H", 0.0, 0.8333, 0.2699], ["H", 1.0, 0.3333, 0.2699], ["Ta", 0.1682, 0.7019, 0.8017], ["O", 0.8826, 0.6592, 0.6663], ["Ta", 0.1705, 0.1507, 0.9366], ["O", 0.4996, 0.1803, 0.9139], ["O", 0.0924, 0.3526, 0.7292], ["O", 0.1612, 0.6442, 0.7623], ["Ta", 0.3357, 0.1425, 0.7227], ["Ta", 0.3705, 0.0103, 0.8342], ["O", 0.0951, 0.1765, 0.7999], ["O", 0.5247, 0.0311, 0.9629], ["O", 0.4904, 0.4954, 0.9581], ["O", 0.2681, 0.1868, 0.755], ["O", 0.8206, 0.8856, 0.9195], ["O", 0.8496, 0.4749, 0.9124], ["O", 0.4312, 0.1945, 0.8546], ["Be", 0.7018, 0.9507, 0.7839], ["O", 0.9111, 0.8985, 0.8145], ["O", 0.3677, 0.8291, 0.8113], ["Ta", 0.743, 0.7157, 0.7459], ["O", 0.5038, 0.032, 0.8668], ["O", 0.3273, 0.305, 0.9129], ["Be", 0.8475, 0.0158, 0.6799], ["O", 0.735, 0.5418, 0.7223], ["O", 0.3182, 0.6877, 0.6678], ["O", 0.9716, 0.5289, 0.9599], ["O", 0.8601, 0.2274, 0.8987], ["O", 0.2925, 0.4293, 0.771], ["Be", 0.7686, 0.5026, 0.8882], ["Ta", 0.4686, 0.5035, 0.7959], ["Ta", 0.3807, 0.9919, 0.9373], ["O", 0.6959, 0.7193, 0.8548], ["Be", 0.3273, 0.6633, 0.701], ["O", 0.5025, 0.1013, 0.802], ["O", 0.8495, 0.2298, 0.9605], ["Ta", 0.2609, 0.6195, 0.9139], ["Be", 0.5824, 0.9334, 0.6846], ["O", 0.6655, 0.3841, 0.6703], ["O", 0.1764, 0.8409, 0.6667], ["Be", 0.1504, 0.7005, 0.7316], ["O", 0.4517, 0.4605, 0.6693], ["O", 0.6413, 0.3547, 0.9605], ["O", 0.3668, 0.1866, 0.6739], ["Be", 0.6592, 0.8319, 0.9254], ["Ta", 0.0177, 0.8391, 0.6905], ["O", 0.3438, 0.162, 0.9593], ["O", 0.9648, 0.4491, 0.6689], ["O", 0.4839, 0.3347, 0.7166], ["O", 0.4777, 0.7877, 0.8616], ["O", 0.8584, 0.8092, 0.7133], ["O", 0.4422, 0.6269, 0.8213], ["O", 0.0164, 0.6714, 0.7133], ["Be", 0.8744, 0.4734, 0.8321], ["O", 0.8715, 0.0274, 0.8543], ["O", 0.6283, 0.475, 0.903], ["O", 0.1656, 0.3583, 0.6724], ["O", 0.4212, 0.0477, 0.7365], ["Ta", 0.9699, 0.2908, 0.6982], ["O", 0.204, 0.2344, 0.8584], ["Be", 0.4944, 0.3476, 0.6816], ["O", 0.6511, 0.9502, 0.9037], ["Ta", 0.5055, 0.6319, 0.8687], ["Ta", 0.9183, 0.3644, 0.9306], ["O", 0.1544, 0.9809, 0.7131], ["O", 0.2278, 0.8458, 0.8542], ["Ta", 0.8483, 0.0485, 0.8949], ["O", 0.6157, 0.786, 0.9592], ["O", 0.0994, 0.8169, 0.7956], ["Be", 0.7747, 0.8769, 0.8326], ["O", 0.6899, 0.9051, 0.6685], ["Ta", 0.1138, 0.8405, 0.8886], ["O", 0.233, 0.8645, 0.9611], ["O", 0.3406, 0.6383, 0.9551], ["O", 0.5641, 0.5489, 0.7562], ["O", 0.2234, 0.0033, 0.9116], ["O", 0.9024, 0.1634, 0.6624], ["O", 0.3719, 0.3175, 0.8082], ["O", 0.9647, 0.9582, 0.6674], ["O", 0.8447, 0.3488, 0.7157], ["O", 0.4668, 0.956, 0.6695], ["O", 0.2238, 0.0459, 0.8229], ["Be", 0.7238, 0.6006, 0.8403], ["O", 0.1107, 0.4408, 0.9264], ["Be", 0.4926, 0.6392, 0.9476], ["Ta", 0.5173, 0.3592, 0.9327], ["O", 0.8612, 0.7165, 0.7727], ["Be", 0.3099, 0.8279, 0.6775], ["Be", 0.4901, 0.7973, 0.8245], ["O", 0.6535, 0.888, 0.8146], ["Be", 0.7263, 0.0109, 0.7355], ["O", 0.3007, 0.7843, 0.7148], ["Be", 0.2938, 0.3615, 0.8814], ["Be", 0.4993, 0.1589, 0.8801], ["Be", 0.3197, 0.4527, 0.685], ["Be", 0.9047, 0.8243, 0.9385], ["O", 0.5795, 0.9395, 0.7187], ["O", 0.8582, 0.0929, 0.7128], ["O", 0.5228, 0.6748, 0.9113], ["O", 0.6363, 0.3354, 0.7614], ["Be", 0.2374, 0.2652, 0.7818], ["O", 0.3863, 0.8544, 0.9121], ["O", 0.4422, 0.4395, 0.8608], ["Ta", 0.672, 0.2229, 0.7846], ["O", 0.1574, 0.271, 0.9625], ["O", 0.0393, 0.133, 0.9081], ["O", 0.0314, 0.9141, 0.8661], ["Ta", 0.838, 0.4971, 0.6948], ["Be", 0.3683, 0.2887, 0.8435], ["Be", 0.5104, 0.9107, 0.8852], ["O", 0.138, 0.6655, 0.898], ["O", 0.9667, 0.7457, 0.9165], ["Be", 0.4389, 0.9266, 0.726], ["O", 0.7183, 0.8694, 0.7565], ["O", 0.0325, 0.5585, 0.8241], ["Be", 0.9067, 0.6107, 0.9397], ["O", 0.7224, 0.0896, 0.768], ["O", 0.806, 0.5354, 0.8547], ["O", 0.3349, 0.542, 0.7137], ["O", 0.0299, 0.9775, 0.9579], ["O", 0.2916, 0.515, 0.8841], ["Be", 0.2433, 0.4493, 0.7405], ["Ta", 0.0751, 0.0766, 0.8337], ["Be", 0.5977, 0.4253, 0.7402], ["O", 0.8376, 0.6834, 0.9596], ["O", 0.642, 0.5466, 0.8116], ["O", 0.7855, 0.333, 0.8148], ["Be", 0.962, 0.8197, 0.7956]]}, "definitions": "The barrier for holes is the channel's valence edge less the insulator's, and that for electrons is the insulator's conduction edge less the channel's. By our own rule, the glass's valence edge passes over one filled level for every 20 anions, which in oxides usually puts it 0.2 to 0.7 eV under the highest, and with nitrogen can put it further. Its conduction edge passes over up to as many empty levels that are spread over fewer than ten atoms.", "run_times": ["r²SCAN and HSE06 on the channel's crystal (4 atoms): 11 s on 16 vCPUs (Intel Xeon).", "melt, quench and vibrations of the glass with PET-MAD, 6 runs (117 atoms): 2,863 to 4,003 s each on 4 vCPUs (AMD EPYC).", "r²SCAN relaxation of the glass in the DFT code, 6 runs (117 atoms): 340 to 501 s each on 16 vCPUs (AMD EPYC, Intel Xeon).", "levels of the glass in the DFT code, once with HSE06 and twice with dielectric-dependent PBE0, 6 runs (117 atoms): 192 to 860 s each on 16 vCPUs (AMD EPYC, Intel Xeon).", "melt and quench of the insulator on the channel with PET-MAD, 10 runs (294 atoms): 1,228 to 2,573 s each on 16 vCPUs (AMD EPYC).", "r²SCAN relaxation of the stack in the DFT code, 10 runs (384 atoms): 313 to 788 s each on 16 vCPUs (AMD EPYC, Intel Xeon)."]}